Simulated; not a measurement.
{"formula": "SbI3", "space_group": "R-3", "property": "point defect", "of": {"defect": "Te on I's site"}, "method": {"name": "HSE06 supercell at one k-point, with the atoms held where r²SCAN+rVV10 left them after a search in PBEsol, and corrected for its size", "program": "VASP 6.6.1, with our DFT code for the band gap and the permittivities, and pydefect 0.10.1 for the correction", "known_error": "Only two deep acceptors' levels were checked, which were 0.06 and 0.13 eV deeper than measured; it binds localised holes less deeply than our study in r²SCAN, by up to 2 eV in the widest gaps."}, "notes": ["Charges from +3 to −1 were calculated, in a supercell of 48 atoms whose images lie 13.3 Å apart. There, at one mean-value k-point, away from Γ, VASP relaxed 20 defect structures with PBEsol, and then, with r²SCAN+rVV10, the best at each charge that the defect held. A relaxation stops, often at its first step in the second functional, once it is predicted to gain under 4 meV more in the first or 8 meV in the second, and that gain is counted. One that runs out of steps may have up to 50 meV left. The size correction (after Kumagai and Oba) uses a static permittivity of 7 to 22 by axis.", "The remaining notes are on the crystal's structure and ground state.", "The gap of a halide in r²SCAN+rVV10 is typically 25 to 35% too narrow, by our tests.", "With spin–orbit coupling a gap in r²SCAN+rVV10 is usually too narrow, so it needn't be nearer the real one than the gap without."], "caution": "Some of these results are doubtful; see the notes after them.", "values": {"host_band_gap_eV": 2.61, "stable_charges": [3, 1, -1], "further_charges_may_be_stable": true, "transition_levels": [{"charges": "+3/+1", "above_valence_band_eV": 0.33, "below_conduction_band_eV": 2.28}, {"charges": "+1/-1", "above_valence_band_eV": 0.49, "below_conduction_band_eV": 2.13}]}, "structure": {"cell": {"a": 7.424, "c": 20.703}, "sites": [["Sb", "6c", 0, 0, 0.1683], ["I", "18f", 0.0058, 0.3366, 0.919]], "relaxed_in": "r²SCAN+rVV10", "starting_structure": "a measured one from the Crystallography Open Database"}, "ground_state": {"method": "r²SCAN+rVV10", "program": "our DFT code", "energy_above_hull_meV_per_atom": 0, "magnetic_order": "none"}, "notes_on_the_results": {"notes": ["VASP then ran HSE06 on six of the defect's structures and on the perfect cell, with the atoms held. Those are the states that were stable in r²SCAN or might become so, and the hybrid hasn't tested any other charge. The valence-band top is the perfect cell's highest level, moved by r²SCAN's step from its k-point to the true top, and the gap of 2.6 eV is HSE06's by our DFT code. These values leave out spin–orbit coupling, which narrows the ground state's gap by 0.41 eV.", "As the Fermi level rises through the gap, the defect's charge goes from +3 to +1, then −1. (+3/+1) lies 0.33 eV above the valence-band top and 2.28 eV below the conduction-band bottom. It takes more than one electron at once (negative U), and there the charge +2 lies 0.18 eV higher. (+1/−1) lies 0.49 eV above the valence-band top and 2.13 eV below the conduction-band bottom. It takes more than one electron at once, but there the charge 0 lies 0.01 eV higher, so near that a negative U isn't shown.", "Counting from the valence-band top, the study from r²SCAN+rVV10's energies, in the same gap, has (+3/0) unsettled at 0.20 eV; (0/−1) at 0.73 eV. That study's energy at a charge of 0 isn't plain r²SCAN's, whose self-interaction tends to spread a carrier. The trapped hole's energy is taken from its orbital, as calculated in the same structure without that carrier.", "At a charge of −1, it has 2 Sb at 2.81 to 2.83 Å, where I had 2 Sb at 3.00 to 3.07 Å. At a charge of +1, it has 2 I at 2.96 to 3.21 Å and 2 Sb at 3.11 to 3.20 Å, where I had 2 Sb at 3.00 to 3.07 Å, and lies 0.7 Å off the site, and 2 I atoms have moved 1.1 Å towards the defect's site. At a charge of +3, it has 4 I at 2.84 to 3.20 Å and 1 Sb at 3.29 Å, where I had 2 Sb at 3.00 to 3.07 Å (of which 1 Sb is now 4.06 Å away), and lies 2.2 Å off the site, and one I atom has moved 3.0 Å towards the defect's site.", "With self-interaction taken out, the study in r²SCAN traps a hole 0.73 eV from the valence-band top, at a charge of 0. Methods can differ by half an eV or more on such a carrier, even on one structure.", "At a charge of +3 it has moved so far that it is really an interstitial beside a vacancy. Only the nearest neighbours are listed, so longer bonds may be left out.", "HSE06 often makes so wide a gap too narrow, by a few tenths of an eV or, in the widest, by over 2 eV, so levels may lie further from one edge or both than is given, and one just inside the true gap may be missed."]}, "run_times": {"this_property": ["Our DFT code, r²SCAN single point, 2 runs (8 atoms): 9 s (3×3×3 k-mesh) and 13 s (5×5×5 k-mesh) on 4 vCPUs (AMD EPYC).", "Our DFT code, r²SCAN single point with band energies, 3 runs (8 atoms, 3×3×3 k-mesh): from 11 s (bands at 15 k-points) to 17 s (bands at 51 k-points) on 4 vCPUs (AMD EPYC), summing to 43 s.", "Our DFT code, HSE06 single point with band energies (8 atoms, 3×3×3 k-mesh, bands at 6 k-points): 50 s on 16 vCPUs (AMD EPYC).", "Our DFT code, r²SCAN single point with band energies (8 atoms, 4×4×4 k-mesh, bands at 4 k-points): 12 s on 4 vCPUs (AMD EPYC).", "Our DFT code, r²SCAN DFPT Γ-point phonons, permittivity and Born charges with their ground state (8 atoms, 4×4×4 k-mesh, further k-points of its own for the field's response): 23 s on 16 vCPUs (AMD EPYC).", "pydefect, finite-size charge corrections, 35 runs: 2 to 3 s each on 4 vCPUs, summing to 74 s.", "Its runs, timed or not, include those on the perfect crystal, and the semilocal search for the defect's structures."]}}